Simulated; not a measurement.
{"formula": "CaAl2O(BO3)2", "space_group": "R-3c", "property": "point defect", "of": {"defect": "La on Ca's site"}, "method": {"name": "r²SCAN supercell at one k-point, searched from several starting structures in PBEsol, corrected for its size, and set against HSE06's band edges", "program": "VASP 6.6.1, with our DFT code for the band edges and the permittivity, and pydefect 0.10.1 for the correction"}, "notes": ["Charges from +1 to −1 were calculated, in a supercell of 96 atoms whose images lie 9.6 Å apart. There, at one mean-value k-point, away from Γ, VASP relaxed ten defect structures with PBEsol, and then, with r²SCAN, the best at each charge that the defect held. A relaxation stops, often at its first step in the second functional, once it is predicted to gain under 4 meV more in the first or 8 meV in the second, and that gain is counted. One that runs out of steps may have up to 50 meV left. The size correction (after Kumagai and Oba) uses a static permittivity of 4.1 to 6.3 by axis.", "Where La has a partly filled d or f shell, its levels are less sure, since r²SCAN misplaces such a shell.", "The remaining notes are on the crystal's structure and ground state.", "The gap in r²SCAN is typically 20 to 30% too narrow, by our tests."], "caution": "Some of these results are doubtful; see the notes after them.", "values": {"host_band_gap_eV": 6.59, "stable_charges": [1, 0, -1], "transition_levels": [{"charges": "+1/0", "above_valence_band_eV": 5.69, "below_conduction_band_eV": 0.89}, {"charges": "0/-1", "above_valence_band_eV": 6.13, "below_conduction_band_eV": 0.45}], "formation_energy_with_fermi_level_at_valence_band_top_eV": {"+1": -3.15, "0": 2.55, "-1": 8.68}, "formation_energy_with_fermi_level_in_mid_gap_eV": 0.15, "growth_for_these_energies": {"favours_the_defect": "most", "chemical_potentials_from_elements_at_0_K_eV": {"La": -3.53, "Ca": -2.86}, "in_equilibrium_with": ["the phases into which the crystal would decompose, in its place", "solid Al₂O₃ from the Materials Project", "solid CaB₂O₄ from the Materials Project", "solid B₆O from the Materials Project", "solid LaBO₃ from the Materials Project", "solid CaAlB₃O₇ from the Materials Project"]}, "unpaired_electrons": {"+1": 0, "0": 1, "-1": 0}, "capture_of_a_carrier": {"charge_before": 0, "captures": "hole", "zero_phonon_line_eV": 5.69, "relaxation_energy_eV": 2.18, "mean_phonon_energy_meV": 87, "huang_rhys_factor": null, "classical_barrier_to_nonradiative_capture_eV": 1.42, "emission_peak_if_radiative_eV": 3.52, "emission_width_at_300_K_eV": 1.06}}, "structure": {"cell": {"a": 4.821, "c": 46.675}, "sites": [["Ca", "6b", 0, 0, 0], ["Al", "12c", 0, 0, 0.2141], ["B", "12c", 0, 0, 0.1343], ["O", "6a", 0, 0, 0.25], ["O", "36f", 0.0316, 0.4032, 0.0314]], "relaxed_in": "r²SCAN", "starting_structure": "a calculated one from the Materials Project"}, "ground_state": {"method": "r²SCAN", "program": "our DFT code", "energy_above_hull_meV_per_atom": 20, "magnetic_order": "none"}, "notes_on_the_results": {"notes": ["Aligned by the mean electrostatic potential, HSE06's valence-band top lies 0.81 eV below r²SCAN's, and its conduction-band bottom 0.31 eV above r²SCAN's, whose gap is 5.47 eV with the supercell's settings. Unless it is said below, a deep level stays put while those edges move, so its depth changes by that edge's shift.", "At a charge of +1, it has 6 O at 2.45 Å, where Ca had 6 O at 2.38 Å. At a charge of 0, with one unpaired electron and 68% of the atoms' spin on one La and one B, it has 7 O at 2.46 to 2.75 Å and 1 B at 2.69 Å, where Ca had 6 O at 2.38 Å, and lies 0.3 Å off the site. At a charge of −1, it has 7 O at 2.49 to 2.68 Å and 1 B at 2.53 Å, where Ca had 6 O at 2.38 Å, and lies 0.3 Å off the site.", "These energies put the crystal 20 meV per atom above its competing phases of other formulas, which is within the functional's error, so it is taken as level with them, which narrows the chemical potentials' range or fixes them.", "At a charge of 0 the defect can capture a hole from the valence-band top, which frees 5.69 eV. The atoms then move, by 5.2 amu^½ Å in mass-weighted distance, and give 2.18 eV to phonons, so the emission peaks at 3.52 eV. Of that relaxation, 0.37 eV is the correction for the cell's size, mostly for the ions' polarisation beyond it. The motion and its forces are only those within the cell. By the forces that set off that motion, the phonons' mean energy is 87 meV, and so the Huang–Rhys factor is 25. That makes the band 1.02 eV wide at half its height in the cold, and 1.06 eV at 300 K. The two states' parabolas cross 1.4 eV up, which is the classical barrier to capture without light. Any error in HSE06's gap passes into these energies. Stiff modes rule the phonons' mean energy, and far softer ones the atoms' motion, so that Huang–Rhys factor can't be trusted. The hole is taken from its band's edge, though by this method it first traps itself in this crystal, by 1.25 eV, which would lower the zero-phonon line by as much. In our tests in GaN, this method's emission peaks were 0.15 to 0.9 eV too low.", "O₂ is taken as no richer than at 1000 K and 1 bar, and all else is at 0 K. With the Fermi level less than 3.15 eV above the valence-band top its energy is below zero, so it would form until it had pushed the Fermi level back.", "By this method, the last electron at a charge of −1 is bound hardly more deeply, if at all, than one that traps itself in the perfect crystal, which gains 0.39 eV with its self-interaction avoided. So it may belong or pass to the host, and that charge may not be stable. Only the nearest neighbours are listed, so longer bonds may be left out. HSE06 often makes so wide a gap too narrow, by a few tenths of an eV or, in the widest, by over 2 eV, so levels may lie further from one edge or both than is given, and one just inside the true gap may be missed. The edges' error also passes into the formation energies of charged states, and of those with a shallow or localised carrier."], "on_the_method": {"known_error": "Twenty donors' levels were 0.15 eV from measured ones on average, but the seven deeper than 0.1 eV were 0.4 off and the worst 1.4; formation energies were 0.5 eV off for Schottky and Frenkel pairs, nearly all in halides, and a like calculation of neutral oxygen vacancies was 0.8 eV off."}}, "run_times": {"this_property": ["Our DFT code, r²SCAN single point (24 atoms, 49 k-points): 8 s on 4 vCPUs (Intel Xeon 6975P-C).", "Our DFT code, HSE06 single point (24 atoms, 16 k-points): 17 s on 16 vCPUs (AMD EPYC).", "Our DFT code, r²SCAN single point with band energies (24 atoms, 100 k-points, bands at 4 k-points): 10 s on 4 vCPUs (AMD EPYC).", "Our DFT code, r²SCAN DFPT Γ-point phonons, permittivity and Born charges with their ground state (24 atoms, 49 k-points, further k-points of its own for the field's response): 34 s on 16 vCPUs (AMD EPYC).", "pydefect, finite-size charge corrections, 11 runs: 2 to 4 s each on 4 vCPUs, summing to 30 s.", "Its runs, timed or not, include those on the perfect crystal, and any on an element, but not those behind its hull of competing phases."]}}